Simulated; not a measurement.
{"formula": "K(O2)F2", "space_group": "C2/m", "property": "band gap", "method": {"name": "HSE06, without phonons or spin–orbit coupling", "program": "dft", "known_error": "We have no test on such magnets, and in our tests on 44 magnetic insulators of 3d metals HSE06 missed the measured gap by 0.7 eV on average."}, "notes": ["Whether the gap is direct is judged in the zone of the magnetic cell, which is twice as large as the crystal's primitive cell and folds its bands.", "The remaining notes are on the crystal's structure and ground state.", "r²SCAN+rVV10 can choose the wrong magnetic order, or give one to a crystal that really has none."], "values": {"band_gap_eV": 2.3, "gap_type": "indirect", "least_direct_gap_eV": 2.34, "sizes_of_the_largest_moments_within_atomic_spheres_μB": {"O": 0.31}}, "structure": {"cell": {"a": 6.445, "b": 4.005, "c": 6.297, "beta": 79.12}, "sites": [["K", "2a", 0, 0, 0], ["O", "4i", 0.409, 0, 0.507], ["F", "4i", 0.302, 0, 0.2189]], "relaxed_in": "r²SCAN+rVV10", "starting_structure": "a calculated one from the Alexandria database"}, "ground_state": {"method": "r²SCAN+rVV10", "program": "dft", "energy_above_hull_meV_per_atom": 54, "band_gap_eV": 1.45, "magnetic_order": "antiferromagnetic"}, "run_times": {"this_property": ["HSE06 single point with band energies (10 atoms, 48 k-points, bands at 6 k-points, spin-polarised): 18 s on 16 vCPUs (Intel Xeon)."]}}